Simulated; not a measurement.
{"formula": "SrSn3O4", "space_group": "P-62c", "property": "Pockels effect", "method": {"name": "r²SCAN perturbation theory for χ⁽²⁾, the Raman tensors, the Born charges and the vibrations at Γ, in a clamped cell at 0 K and at low optical frequency", "program": "The DFT code, with our own scripts for combining those by Veithen, Gonze and Ghosez's formula", "known_error": "In our tests of χ⁽²⁾, from which the electrons' part follows, on 17 crystals with gaps over 1.5 eV in r²SCAN, a main entry was typically 15% from the one measured with infrared light and at worst 3 times it, in NaNO₂, and small entries were far rougher."}, "notes": ["The electrons' response keeps r²SCAN's own gap, which is about 2.0 eV on its k-mesh, though a mesh can miss the band edges. The electrons' part of r doesn't rest on the vibrations, and is given for its own best directions.", "The values leave out spin–orbit coupling.", "The remaining notes are on the crystal's structure and ground state.", "The gap in r²SCAN is typically 20 to 30% too narrow, by our tests."], "structure": {"cell": {"a": 7.501, "c": 5.97}, "sites": [["Sr", "2c", "1/3", "2/3", 0.25], ["Sn", "6h", 0.3423, 0.1632, 0.25], ["O", "2d", "2/3", "1/3", 0.25], ["O", "6g", 0.3898, 0, 0]], "relaxed_in": "r²SCAN", "starting_structure": "a calculated one, made by putting other elements into a structure from the Materials Project or the Crystallography Open Database and relaxing it with the learned potential PET-OMat"}, "values": {"largest_r_pm_per_V": null, "largest_n3r_pm_per_V": null, "largest_n3r_over_the_permittivity_along_the_field_pm_per_V": null, "largest_electrons_part_pm_per_V": 0.74, "refractive_indices_for_light_polarised": {"across c": 2.371, "along c": 2.464}}, "ground_state": {"method": "r²SCAN", "program": "dft", "energy_above_hull_meV_per_atom": 72, "magnetic_order": "none"}, "notes_on_the_results": {"notes": ["No r is given. A vibration at Γ is imaginary, at 97i cm⁻¹, so in r²SCAN the crystal would distort, unless zero-point motion or heat holds it. The ions' response is given only at a minimum. That vibration's kinetic energy is 95% O. Moving the atoms along the vibration at 97i cm⁻¹ would lower the space group to P31c."]}, "run_times": {"this_property": ["r²SCAN DFPT Raman tensors and χ⁽²⁾ with their ground state (16 atoms, 36 k-points, 150-point k-mesh for the density and further k-points of its own for the field's response): 2.8 min on 16 vCPUs (AMD EPYC).", "r²SCAN DFPT Γ-point phonons, permittivity and Born charges with their ground state (16 atoms, 80 k-points, further k-points of its own for the field's response): 69 s on 16 vCPUs (AMD EPYC).", "Together these used 64 vCPU-minutes."]}}